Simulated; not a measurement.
{"material": "amorphous Si₉₅Zr₅ oxide", "nominal_atomic_percent": {"O": 66.67, "Si": 31.67, "Zr": 1.67}, "how_its_cells_were_made": "The learned potential PET-MAD-S 1.6 cooled 6 melts of about 99 atoms (starting temperature 4400 to 4500 K) at 96 to 99 K/ps, with its pressure corrected to DFT's, to 45% of their starting temperature, and then to 300 K in a few ps. VASP, in r²SCAN+rVV10 without spin, then relaxed each glass's atoms and volume at 0 K. Springs kept the hot anions from pairing. So fast a quench leaves more disorder than a real glass has, and the composition may really crystallise or unmix.", "cell": "Number 5 of 6. One cell's values scatter about the glass's.", "atoms_in_the_cell": {"O": 66, "Si": 32, "Zr": 1}, "structure": {"method": "A learned potential's quench, last relaxed in r²SCAN+rVV10 by our DFT code.", "cubic_cell_side_angstrom": 11.177, "positions_angstrom": {"O": [[5.82, 7.83, 1.86], [1.34, 2.87, 11.18], [10.93, 9.42, 10.31], [10.07, 6.4, 10.36], [9.11, 3.76, 3.65], [8.3, 0.6, 3.21], [8.58, 8.58, 10.46], [7.42, 10.79, 5.37], [4.92, 10.83, 10.04], [3.53, 8.07, 5.42], [10.35, 1.86, 2.21], [5.72, 9.09, 6.38], [2.97, 4.53, 5.44], [5.8, 3.92, 1.33], [0.26, 2.61, 8.74], [4.08, 8.83, 0.31], [2.98, 0.08, 0.59], [4.18, 3.08, 7.22], [9.37, 4.25, 8.6], [6.95, 3.99, 7.67], [10.38, 4.48, 1.12], [8.16, 3.07, 1.34], [10.6, 9.44, 5.91], [8.85, 10.37, 7.65], [1.93, 0.56, 5.81], [0.81, 10.61, 8.02], [5.58, 4.09, 5.36], [1.25, 5.48, 10.91], [9.57, 10.49, 1.22], [2.37, 9.74, 9.81], [3.3, 10.01, 7.27], [2.04, 6.4, 3.9], [1.09, 3.86, 3.76], [9.81, 7.96, 8.16], [8.91, 0.02, 10.05], [4.69, 2.21, 9.55], [3.44, 8.3, 2.8], [7.23, 4.06, 10.25], [9.12, 1.75, 7.96], [6.82, 0.73, 8.65], [7.32, 2.24, 5.48], [6.51, 1.63, 11.14], [9.69, 6.18, 3.84], [3.63, 4.4, 2.97], [0.68, 0.55, 10.39], [10.62, 3.46, 6.41], [7.14, 5.88, 3.35], [9.69, 1.26, 5.21], [3.47, 4.25, 0.44], [1.43, 9.01, 4.3], [2.67, 3.86, 9.18], [6.87, 8.51, 4.02], [3.88, 2.1, 4.84], [9.99, 2.34, 10.87], [4.21, 2.01, 1.85], [2.66, 1.24, 8.27], [8.43, 7.57, 1.97], [11.0, 6.92, 1.57], [8.03, 4.9, 5.6], [2.63, 0.49, 3.2], [8.23, 8.37, 6.16], [7.87, 6.31, 9.02], [4.2, 10.65, 4.98], [10.18, 8.62, 3.46], [4.83, 10.48, 2.19], [10.91, 10.94, 3.53]], "Si": [[8.42, 0.43, 8.57], [3.15, 0.67, 4.72], [11.09, 9.54, 4.36], [2.38, 4.8, 3.96], [4.14, 3.46, 5.68], [2.18, 4.17, 10.7], [2.59, 7.91, 4.1], [10.97, 5.81, 0.38], [3.7, 0.49, 1.97], [0.89, 10.34, 9.64], [8.44, 5.18, 4.06], [10.13, 3.02, 7.88], [8.15, 0.96, 4.83], [3.61, 10.17, 10.74], [6.99, 3.74, 6.06], [4.59, 8.87, 1.84], [9.87, 7.29, 2.67], [5.75, 1.03, 9.84], [7.05, 7.43, 2.82], [9.46, 9.91, 10.86], [9.45, 9.03, 6.99], [9.07, 7.33, 9.49], [2.17, 0.01, 7.34], [7.05, 9.22, 5.46], [4.26, 3.63, 1.69], [0.28, 2.08, 10.26], [6.88, 3.17, 0.38], [3.49, 2.61, 8.57], [4.18, 9.42, 6.04], [7.83, 4.67, 8.87], [9.73, 3.0, 1.15], [9.75, 0.31, 2.5]], "Zr": [[10.65, 2.89, 4.52]]}}, "density": {"method": "The volume that VASP's r²SCAN+rVV10 gave after the learned potential's quench.", "known_error": "It was 4% from the measured density (root mean square) in 45 oxide glasses and dense films.", "g_per_cm3": 2.43}, "thermal_conductivity": {"method": "Calculated by the harmonic theory of Allen and Feldman, in r²SCAN+rVV10 without spin, by our plane-wave PAW DFT code. That relaxed the cell's atoms again at its volume, to 0.003 eV/Å, and found its force constants by perturbation theory, at 500 eV and Γ. They were interpolated to 4×4×4 wavevectors, with the long-ranged forces of the Born charges. A mode's diffusivity sums its couplings to the others by the heat flux, and we gave that sum's delta function a Gaussian's standard deviation of 1.5 meV, which is four spacings of the lower half of the modes. The modes have Bose–Einstein statistics, and the structure is frozen at every temperature. Anharmonicity, the long free paths of sound waves, any electrons' heat and a film's interfaces are left out.", "known_error": "It usually reads low, and it failed its check on films. For about 55 bulk oxide glasses at room temperature, it gave a median 0.8 of the measured value, and 0.65 to 1.1 for eight in ten. About a quarter of those were measured as diffusivities, which we multiplied by our own heat capacities. For 19 oxide and nitride films the median was 0.8 too, but that range was 0.5 to 1.6, and it predicted the changes between one laboratory's films no better than assuming none. In–Zn and In–Ga–Zn oxides read 0.45 to 0.75, and no oxide of Hf or Zr could be checked. Other temperatures are nearly unchecked, and the cold values can be much lower still, as Si₃N₄'s was at 100 K.", "at_300_k_w_per_m_k": 0.947, "along_x_y_and_z_at_300_k_w_per_m_k": [0.927, 0.907, 1.01], "by_temperature_w_per_m_k": {"100 K": 0.456, "150 K": 0.643, "200 K": 0.776, "250 K": 0.873, "300 K": 0.947, "400 K": 1.05, "500 K": 1.12, "600 K": 1.16}}, "dielectric_response": {"method": "Perturbation theory in r²SCAN+rVV10 by our DFT code, on a shifted 2×2×2 mesh, with the ions' part from the harmonic modes at Γ. One soft mode can dominate that part in a cell.", "known_error": "These weren't themselves checked against measurements. In 356 oxide cells both constants were a median 2% above those of a method in VASP, whose static constant erred by about 25% against measured oxides. That one was 1.6 to 1.8 times too high for five of nine films with much La or Zr, and only 0.4 to 0.6 of the four highest measured constants, those of Nb₂O₅, SrTa₂O₆, LaLuO₃ and a bismuth borate.", "electronic_dielectric_constant": 2.27, "static_dielectric_constant": 4.31, "mean_born_charges_e": {"O": -1.64, "Si": 3.25, "Zr": 4.19}}, "run_times": ["r²SCAN+rVV10 relaxation, perturbation theory with a field and Allen–Feldman sums in our DFT code (99 atoms): 348 s on 16 vCPUs (AMD EPYC)."]}